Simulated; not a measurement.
{"formula": "K2Pt(NO2)3Cl3", "space_group": "P2_1/m", "property": "elastic stiffness", "method": {"name": "r²SCAN, from the stresses under small strains with the atoms relaxed, at 0 K", "program": "dft", "known_error": "In our tests of r²SCAN on semiconductors and insulators without moments, the bulk modulus was typically 6% from the measured one (167 crystals), and the shear modulus 4%, mostly too high (57)."}, "notes": ["The values leave out spin–orbit coupling.", "The remaining notes are on the crystal's structure and ground state.", "In our tests on compounds of Rh, Ir, Pd, Pt or Au with oxygen or a halogen, the gap in r²SCAN was typically 30 to 50% narrower than HSE06's, which may itself be too wide."], "caution": "Some of these results are doubtful; see the notes after them.", "values": {"bulk_modulus_GPa": null, "shear_modulus_GPa": null, "young_modulus_GPa": null, "poisson_ratio": null, "elastically_stable": null, "elastic_constants_GPa": null, "density_g_per_cm3": 3.2}, "structure": {"cell": {"a": 6.545, "b": 7.608, "c": 10.96, "beta": 100.12}, "sites": [["K", "2e", 0.1193, 0.25, 0.1151], ["K", "2e", 0.7048, 0.25, 0.463], ["Pt", "2e", 0.393, 0.25, 0.755], ["N", "2e", 0.5726, 0.25, 0.9316], ["N", "4f", 0.1995, 0.0559, 0.8005], ["Cl", "2e", 0.2058, 0.25, 0.5477], ["Cl", "4f", 0.3867, 0.5273, 0.3027], ["O", "2e", 0.4917, 0.25, 0.0237], ["O", "2e", 0.7589, 0.25, 0.9348], ["O", "4f", 0.1411, 0.0628, 0.9], ["O", "4f", 0.1477, 0.5611, 0.7255]], "relaxed_in": "r²SCAN", "starting_structure": "a calculated one from the Materials Project"}, "ground_state": {"method": "r²SCAN", "program": "dft", "energy_above_hull_meV_per_atom": 5, "magnetic_order": "none"}, "notes_on_the_results": {"notes": ["A strain of about 1% moves atoms by up to 0.19 Å, too far for the stresses to be taken as linear in it, so there are no reliable elastic constants. The crystal is very soft along that motion, or unstable. Atoms of the site Cl1, counting that element's sites in the structure's order, move furthest, one of them roughly along b, under the strain ε₅ = −1.5%, ε₆ = +1.5% (x along a and y in the plane of a and b).", "A linear fit to the stresses all the same gives, in GPa, C₁₁ = 29.4, C₁₂ = 11.7, C₁₃ = 14.2, C₂₂ = 27.7, C₂₃ = 16.3, C₃₃ = 25.8, C₄₄ = 7.7, C₅₅ = 11.1, C₆₆ = 2.8, C₁₅ = 0.4, C₂₅ = −2.5, C₃₅ = −4.4, C₄₆ = 3.2 (atoms relaxed under strains of about 1%, x along a and y in the plane of a and b). Hill's mean of those gives a bulk modulus of 18.4 GPa and a shear modulus of 5.3 GPa. These numbers may be far off, and don't count as results."]}, "run_times": {"this_property": ["r²SCAN relaxation in a fixed cell for the elastic constants, 8 runs (30 atoms, 40 k-points): from 27 s (6 steps) to 49 s (9 steps) on 16 vCPUs (AMD EPYC), summing to 4.8 min."]}}